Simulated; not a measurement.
{"formula": "C9H18N4O5", "space_group": "P2_1", "property": "refractive index and optical absorption", "method": {"name": "r²SCAN+rVV10 by independent particles, moved to HSE06's gap, without excitons, local fields, phonons or spin–orbit coupling", "program": "dft", "known_error": "In our tests on three crystals of molecules or rare-gas atoms the refractive index was 6 to 9% too high, partly because their relaxed cells are denser than the measured ones."}, "notes": ["The onsets rest on HSE06's gap, which is too narrow in such crystals, and leave out excitons, which lower a real edge and so take back much of that error, or reverse it. In our two tests, that gap lay 0.3 and 0.4 eV above the measured edge of absorption.", "Coordinates of k are in the reciprocal axes of the conventional cell.", "The remaining notes are on the crystal's structure and ground state.", "In a crystal of molecules, the gap in r²SCAN+rVV10 was typically 35 to 45% narrower than by G₀W₀ in our tests."], "structure": {"cell": {"a": 4.554, "b": 14.713, "c": 8.844, "beta": 90.44}, "sites": [["C", "2a", 0.0195, -0.0079, 0.2081], ["C", "2a", 0.041, 0, 0.4967], ["C", "2a", 0.0884, 0.0644, 0.1171], ["C", "2a", 0.1705, 0.9622, 0.3492], ["C", "2a", 0.2447, 0.9705, 0.6252], ["C", "2a", 0.2684, 0.7904, 0.8963], ["C", "2a", 0.2879, 0.4912, 0.9783], ["C", "2a", 0.408, 0.8309, 0.7568], ["C", "2a", 0.4628, 0.2601, 0.3533], ["H", "2a", 0.0656, 0.2246, 0.7723], ["H", "2a", 0.028, 0.6279, 0.4031], ["H", "2a", 0.0204, 0.851, 0.6239], ["H", "2a", 0.0859, 0.746, 0.8648], ["H", "2a", 0.1261, 0.623, 0.5844], ["H", "2a", 0.1162, 0.6073, 0.0906], ["H", "2a", 0.1811, 0.475, 0.4851], ["H", "2a", 0.1866, 0.844, 0.9705], ["H", "2a", 0.1663, 0.8881, 0.3567], ["H", "2a", 0.2314, 0.1273, 0.4608], ["H", "2a", 0.2618, 0.114, 0.1264], ["H", "2a", 0.2851, 0.7233, 0.2364], ["H", "2a", 0.3433, 0.3447, 0.7891], ["H", "2a", 0.3574, 0.2868, 0.638], ["H", "2a", 0.4011, 0.9825, 0.3433], ["H", "2a", 0.4273, 0.7497, 0.9597], ["H", "2a", 0.4662, 0.4759, 0.0547], ["H", "2a", 0.4118, 0.3765, 0.213], ["O", "2a", 0.1084, 0.6845, 0.2352], ["O", "2a", 0.2838, 0.2911, 0.4495], ["O", "2a", 0.3858, 0.2824, 0.7483], ["O", "2a", 0.4424, 0.0207, 0.6715], ["O", "2a", 0.4608, 0.6785, 0.6552], ["N", "2a", 0.0301, 0.1004, 0.4922], ["N", "2a", 0.1079, 0.5624, 0.0006], ["N", "2a", 0.1978, 0.8846, 0.6698], ["N", "2a", 0.2183, 0.4468, 0.853]], "relaxed_in": "r²SCAN+rVV10", "starting_structure": "a measured one from the Crystallography Open Database"}, "values": {"refractive_index_at_long_wavelengths": 1.63, "electronic_permittivity": 2.66, "refractive_index_at_589_nm": 1.65, "refractive_index_at_589_nm_by_polarisation": {"at 40° from a": 1.6, "at 40° from c": 1.67, "along b": 1.69}, "birefringence_at_long_wavelengths": 0.082, "birefringence_at_589_nm": 0.09, "abbe_number": 44, "onset_of_direct_absorption_at_1_per_μm_eV": 5.29, "onset_above_band_gap_eV": 0.26, "onset_of_direct_absorption_at_10_per_μm_eV": 5.72, "direct_absorption_at_589_nm_per_μm": 0, "efficiency_of_an_ideal_solar_cell_0.5_μm_thick_by_direct_absorption_percent": 0.0}, "ground_state": {"method": "r²SCAN+rVV10", "program": "dft", "energy_above_hull_meV_per_atom": 115, "magnetic_order": "none"}, "notes_on_the_results": {"notes": ["Every transition is moved up by 0.93 eV, which makes the least direct gap 5.29 eV, as in HSE06. The band gap in HSE06 is 5.03 eV, and without phonons nothing is absorbed between the two.", "The transition across r²SCAN+rVV10's least direct gap, at the zone-boundary point k = (0.5, 0, −0.5), is weak: its Kane energy 2|p|²/m is 0.22 eV, as a mean over polarisations. That is summed over the 2 transitions within about 0.03 eV of the lowest. The first transition at that point whose mean Kane energy is 1 eV or more lies 0.50 eV higher.", "Up to 12 eV, the mean ε₂, smoothed by 0.1 eV, has peaks of 1.5 at 5.9 eV, 2.4 at 7.0 eV and 1.8 at 7.9 eV.", "The remaining notes are on the crystal's structure and ground state.", "Its volume ends 6% smaller than in the measured structure from which it began. The calculation leaves out thermal and zero-point expansion."]}, "run_times": {"this_property": ["HSE06 single point with band energies (72 atoms, 12 k-points, bands at 6 k-points): 59 s on 16 vCPUs (Intel Xeon).", "r²SCAN+rVV10 single point with independent-particle optics (72 atoms, 36 k-points, 18-point k-mesh for the optics, 260 bands, k·p interpolation between the k-points): 2.0 min on 16 vCPUs (Intel Xeon).", "r²SCAN+rVV10 single point with independent-particle optics (72 atoms, 36 k-points, 1 k-point for the optics, 103 empty bands): 61 s on 16 vCPUs (Intel Xeon).", "Together these used 63 vCPU-minutes."]}}